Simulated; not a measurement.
{"formula": "ZrTiSi4", "space_group": "Amm2", "property": "relaxed structure and formation energy", "method": {"name": "r²SCAN", "program": "dft", "known_error": "On alloys and other crystals with few anions or none in our tests, it missed measured formation enthalpies by 0.05 eV per atom and volumes by 1.5% on average. Its competing phases and elements may have used any of our builds. Put on one zero, their energies agreed within 0.13 meV per atom in nine of ten, but about one magnetic run in fifty ended in another state."}, "notes": ["A learned potential took the relaxation's first steps, and DFT finished it. No distortion of lower symmetry was looked for, except any that an order of spins or orbitals brings, so the crystal may be unstable against one.", "The hull is built from a list of measured and predicted phases of these elements, in the same method. Most of those were relaxed by a learned potential and then loosely by DFT, which in a few left the potential's cell as it was.", "In our tests the cohesive energies of 22 transition metals missed by 0.4 eV per atom on average, and a compound carries its elements' errors in proportion.", "The states at the Fermi level are averaged over about 0.1 eV.", "A label such as Si1 counts that element's sites, in the structure's order.", "The formation energy is relative to ω-Zr (lower in r²SCAN than its usual form), ω-Ti (lower in r²SCAN than its usual form) and diamond Si.", "The TiSi₂ in the mixture lies 23 meV per atom below its usual form, which is in space group Fddd (COD 1532210).", "Our list of phases has no other structure of this formula, so none was compared."], "values": {"formation_energy_eV_per_atom": -0.592, "energy_above_hull_meV_per_atom": 11, "cohesive_energy_eV_per_atom": 5.43, "band_gap_eV": 0.0, "states_at_fermi_level_per_eV_per_atom": 0.19, "unenhanced_sommerfeld_coefficient_mJ_per_K2_per_mol_of_atoms": 0.46, "density_g_per_cm3": 4.49, "volume_Å3_per_atom": 15.48, "magnetic_order": "none", "dimensions_of_bonding": 3, "is_polar": true, "nearest_neighbours_Å": {"Si–Si": 2.38, "Ti–Si": 2.61, "Zr–Si": 2.7}, "neighbours": {"Zr": "10 Si at 2.70 to 3.03 Å and 2 Ti at 3.50 Å", "Ti": "10 Si at 2.61 to 2.78 Å and 2 Zr at 3.50 Å", "Si1": "4 Si at 2.55 Å, 2 Ti at 2.69 Å and 2 Zr at 2.80 Å", "Si2": "2 Si at 2.38 Å, 4 Ti at 2.61 Å and 2 Zr at 3.03 Å", "Si3": "2 Si at 2.38 Å (99° apart), 4 Zr at 2.70 Å and 2 Ti at 2.78 Å", "Si4": "4 Si at 2.55 Å, 2 Ti at 2.68 Å and 2 Zr at 2.81 Å"}, "shortest_distances_of_other_pairs_Å": {"Zr–Zr": 3.6, "Ti–Ti": 3.6}, "lowest_mixture_of_other_formulas": [{"formula": "TiSi2", "space_group": "Cmcm", "share_of_atoms": 0.5, "formation_energy_eV_per_atom": -0.547, "structure_is_from": "the Materials Project"}, {"formula": "ZrSi2", "space_group": "Cmcm", "share_of_atoms": 0.5, "formation_energy_eV_per_atom": -0.658, "structure_is_from": "the Materials Project"}], "energy_above_that_mixture_meV_per_atom": 11}, "structure": {"cell": {"a": 3.612, "b": 3.604, "c": 14.27}, "sites": [["Zr", "2a", 0, 0, 0], ["Ti", "2b", 0.5, 0, 0.21], ["Si", "2a", 0, 0, 0.3495], ["Si", "2a", 0, 0, 0.6705], ["Si", "2b", 0.5, 0, 0.5615], ["Si", "2b", 0.5, 0, 0.8494]], "relaxed_in": "r²SCAN", "before_relaxation": {"source": "a calculated one from the Open Quantum Materials Database", "space_group": "Amm2", "cell": {"a": 3.63, "b": 3.622, "c": 14.238}, "sites": [["Zr", "2a", 0, 0, 0], ["Ti", "2b", 0.5, 0, 0.2094], ["Si", "2a", 0, 0, 0.3492], ["Si", "2a", 0, 0, 0.6709], ["Si", "2b", 0.5, 0, 0.5597], ["Si", "2b", 0.5, 0, 0.8488]]}}, "notes_on_the_results": {"notes": ["The relaxed crystal is itself among the listed phases, one from OQMD.", "No lower state came from starting with parallel or opposed spins.", "Its electrons could fill whole bands, but these overlap the next by at least 0.81 eV."]}, "run_times": {"relaxation_and_ground_state": ["The learned potential PET-MAD, first guess at the structure, which DFT may not use (6 atoms): 13 s on 4 vCPUs (AMD EPYC).", "r²SCAN single point, 8 runs: from 10 s (6 atoms, 384 k-points, spin-polarised, light settings) to 22 s (6 atoms, 1,080 k-points) on 4 vCPUs (AMD EPYC), summing to 2.0 min.", "r²SCAN single point, 2 runs (12 atoms, 192 k-points, spin-polarised, light settings): 9 to 10 s each on 16 vCPUs (AMD EPYC).", "r²SCAN relaxation (6 atoms, 400 k-points, 6 steps): 15 s on 4 vCPUs (AMD EPYC).", "r²SCAN single point with band energies (6 atoms, 540 k-points, bands at 369 k-points): 7 s on 16 vCPUs (AMD EPYC).", "Together these used 17 vCPU-minutes."]}}